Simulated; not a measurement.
{"formula": "Mg2In9Bi", "space_group": "P4/mmm", "property": "relaxed structure and formation energy", "method": {"name": "r²SCAN", "program": "dft", "known_error": "On alloys and other crystals with few anions or none in our tests, it missed measured formation enthalpies by 0.05 eV per atom and volumes by 1.5% on average. Its competing phases and elements may have used any of our builds. Put on one zero, their energies agreed within 0.13 meV per atom in nine of ten, but about one magnetic run in fifty ended in another state."}, "notes": ["A learned potential took the relaxation's first steps, and DFT finished it. No distortion of lower symmetry was looked for, except any that an order of spins or orbitals brings, so the crystal may be unstable against one.", "The hull is built from a list of measured and predicted phases of these elements, in the same method. Most of those were relaxed by a learned potential and then loosely by DFT, which in a few left the potential's cell as it was.", "Without spin–orbit coupling, which lowers free atoms of Tl, Pb, Bi and Po, the cohesive energy is too high.", "The states at the Fermi level are averaged over about 0.1 eV.", "A label such as In1 counts that element's sites, in the structure's order.", "The formation energy is relative to hcp Mg, tetragonal In and rhombohedral Bi.", "Our list of phases has no other structure of this formula, so none was compared."], "structure": {"cell": {"a": 4.537, "c": 14.927}, "sites": [["Mg", "2g", 0, 0, 0.3421], ["In", "1c", 0.5, 0.5, 0], ["In", "2e", 0, 0.5, 0.5], ["In", "2h", 0.5, 0.5, 0.3426], ["In", "4i", 0, 0.5, 0.182], ["Bi", "1a", 0, 0, 0]], "relaxed_in": "r²SCAN", "before_relaxation": {"source": "a calculated one from the Alexandria database", "space_group": "P4/mmm", "cell": {"a": 4.652, "c": 14.6}, "sites": [["Mg", "2g", 0, 0, 0.3412], ["In", "1c", 0.5, 0.5, 0], ["In", "2e", 0, 0.5, 0.5], ["In", "2h", 0.5, 0.5, 0.3412], ["In", "4i", 0, 0.5, 0.1767], ["Bi", "1a", 0, 0, 0]]}}, "values": {"formation_energy_eV_per_atom": -0.016, "energy_above_hull_meV_per_atom": 78, "cohesive_energy_eV_per_atom": 2.29, "band_gap_eV": 0.0, "states_at_fermi_level_per_eV_per_atom": 0.4, "unenhanced_sommerfeld_coefficient_mJ_per_K2_per_mol_of_atoms": 0.95, "density_g_per_cm3": 6.98, "volume_Å3_per_atom": 25.6, "magnetic_order": "none", "formation_energy_with_spin_orbit_eV_per_atom": -0.018, "band_gap_with_spin_orbit_eV": 0.0, "states_at_fermi_level_with_spin_orbit_per_eV_per_atom": 0.42, "dimensions_of_bonding": 3, "is_polar": false, "nearest_neighbours_Å": {"In–Bi": 3.21, "In–In": 3.21, "Mg–In": 3.21}, "neighbours": {"Mg": "12 In (4 at 3.21, 4 at 3.27 and 4 at 3.30 Å) [cuboctahedron]", "In1": "4 Bi at 3.21 Å and 8 In at 3.54 Å [cuboctahedron]", "In2": "8 In (4 at 3.21 and 4 at 3.27 Å) and 4 Mg at 3.27 Å [cuboctahedron]", "In3": "4 Mg at 3.21 Å and 8 In (4 at 3.27 and 4 at 3.30 Å) [cuboctahedron]", "In4": "8 In (4 at 3.21, 2 at 3.30 and 2 at 3.54 Å), 2 Mg at 3.30 Å and 2 Bi at 3.54 Å [cuboctahedron]", "Bi": "12 In (4 at 3.21 and 8 at 3.54 Å) [cuboctahedron]"}, "lowest_mixture_of_other_formulas": [{"formula": "In", "space_group": "Cmce", "share_of_atoms": 0.646, "formation_energy_eV_per_atom": -0.019, "lies_below_the_elements_reference": true, "structure_is_by_analogy": true}, {"formula": "Mg3Bi2", "space_group": "Ia-3", "share_of_atoms": 0.208, "formation_energy_eV_per_atom": -0.324, "structure_is_from": "the Materials Project"}, {"formula": "Mg2In5", "space_group": "P4/mbm", "share_of_atoms": 0.146, "formation_energy_eV_per_atom": -0.096, "structure_is_by_analogy": true}], "energy_above_that_mixture_meV_per_atom": 78}, "notes_on_the_results": {"notes": ["The values with spin–orbit coupling rest on a further run, with no atom moved. All the others leave it out. The coupling's change in the states at the Fermi level is only rough, above all near a band's edge, since its tetrahedra aren't corrected for the bands' curvature.", "No moments survive from a start with parallel spins."]}, "run_times": {"relaxation_and_ground_state": ["The learned potential PET-MAD, first guess at the structure, which DFT may not use (12 atoms): 16 s on 4 vCPUs (AMD EPYC).", "r²SCAN single point, 3 runs (12 atoms): from 10 s (128 k-points, light settings) to 16 s (128 k-points, spin-polarised, light settings) on 4 vCPUs (AMD EPYC), summing to 40 s.", "r²SCAN relaxation, 2 runs (12 atoms): 11 s (128 k-points, 7 steps) and 12 s (288 k-points, 4 steps) on 16 vCPUs (AMD EPYC).", "r²SCAN single point with band energies (12 atoms, 144 k-points, bands at 102 k-points): 17 s on 16 vCPUs (Intel Xeon).", "r²SCAN single point with density of states (12 atoms, 98 k-points, 784-point k-mesh for the density of states): 9 s on 16 vCPUs (AMD EPYC).", "r²SCAN+SOC single point with density of states (12 atoms, 98 k-points, 784-point k-mesh for the density of states): 30 s on 16 vCPUs (Intel Xeon).", "Together these used 25 vCPU-minutes."]}}